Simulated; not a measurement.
{"formula": "CdSnP2", "space_group": "I-42d", "property": "the electronic and static permittivities, Born charges and optical vibrations at Γ", "method": {"name": "the dielectric response, starting from the crystal as relaxed in PBEsol", "program": "our DFT code", "run_in": "PBEsol", "as_run": ["Our DFT code calculated the response to a field and the vibrations at Γ by perturbation theory in PBEsol, for the relaxed crystal. The k-mesh may be coarse for the vibrations. It wasn't refined further, since a small error in their forces would change the static permittivity by under 4%."], "by_quantity": ["birefringence: PBEsol, of the electrons alone, at long wavelengths; in size", "refractive index: PBEsol, of the electrons alone, at long wavelengths"], "in_general": "Perturbation theory gives the electronic permittivity and, except in most magnets, the Born charges. Where it can't take the ground state's functional, another stands in. Harmonic vibrations give the ions' part. Against measurements, r²SCAN's electronic permittivity was typically 5% off (HSE06's 2%), at worst 31% high or 66% low, and the top frequency 3%. Across 120 crystals, r²SCAN's static permittivity was typically 4% off below 20, and 21% above. Our DFT code gives the electrons' response and force constants. A repeat uses VASP. Our own scripts take slopes where runs give only forces or Berry phases, impose symmetry and sum rules, find the modes, and apply Gonze and Lee's formulas.", "caveats": ["In our tests r²SCAN's ε∞ was 7% above measurement in GaAs, but 29% in Cu₂O, whose band edge has d states."]}, "caution": "Some of these results are doubtful; see the notes after them.", "values": {"electronic_permittivity": 13.28, "static_permittivity": 15.9, "refractive_index": 3.644, "birefringence": 0.086, "lowest_optical_vibration_at_Γ_in_cm⁻¹": 56, "highest_vibration_at_Γ_without_the_longitudinal_shift_in_cm⁻¹": 340, "highest_vibration_at_Γ_with_the_longitudinal_shift_in_cm⁻¹": 347}, "structure": {"cell": {"a": 5.887, "c": 11.562}, "sites": [["Cd", "4a", 0, 0, 0], ["Sn", "4b", 0, 0, 0.5], ["P", "8d", 0.254, 0.25, 0.125]], "relaxed_in": "PBEsol", "starting_structure": "a calculated one from the Materials Project"}, "notes_on_the_results": {"notes": ["Our DFT code calculated the response to a field and the vibrations at Γ by perturbation theory in PBEsol, for the relaxed crystal. The k-mesh may be coarse for the vibrations. It wasn't refined further, since a small error in their forces would change the static permittivity by under 4%.", "Electronic permittivity ε∞, with the ions held: 13.07 in the plane of a and b and 13.70 along c, with a mean of 13.28. Well below the gap and above the vibrations, the mean gives a refractive index of 3.644, and the birefringence is 0.086, with the higher index for a field along c. In PBEsol, whose gaps are usually too narrow, the least direct gap is only 0.36 eV, so the index and the figures that follow from it may be too large. In our tests r²SCAN's ε∞ was 7% above measurement in GaAs, but 29% in Cu₂O, whose band edge has d states.", "Born charges in e, as means over directions: Cd +1.99, Sn +2.63, P −2.31 (principal values −2.59, −2.18 and −2.15).", "Static permittivity, with the ions free and the cell held: 15.7 in the plane of a and b and 16.3 along c, with a mean of 15.9. Of the 2.60 that the ions add to the mean, 0.76 comes from the vibration at 306 cm⁻¹ (kinetic energy 80% P and 17% Sn), 0.73 from that at 277 cm⁻¹ (82% P and 12% Cd) and 0.66 from that at 279 cm⁻¹ (85% P and 13% Cd). The lowest vibration that adds 0.1 or more is at 145 cm⁻¹ (49% Sn and 49% Cd), and adds 0.10. The polar vibrations' mean frequency, weighted by what each adds and taken over inverse squares, is 275 cm⁻¹. That leaves out those under 145 cm⁻¹, which together add only 0.03.", "Optical vibrations at Γ, without the longitudinal shift, in cm⁻¹: 56* (×2), 72*, 75, 91* (×2), 145* (×2), 170, 277*, 279* (×2), 283, 292, 306* (×2), 318, 328* (×2), 331, 340*. Those marked * are infrared-active. The lowest one's kinetic energy is 70% Cd, 17% Sn and 14% P, and the highest one's 88% P and 12% Sn. With the field that a long polar wave brings, the highest frequency in any direction is 347 cm⁻¹."], "on_the_method": {"caveats": ["In PBEsol, whose gaps are usually too narrow, the least direct gap is only 0.36 eV, so the index and the figures that follow from it may be too large."]}}, "run_times": {"this_calculation": ["Our DFT code, PBEsol DFPT Γ-point phonons, permittivity and Born charges with their ground state (8 atoms, 200 k-points, 6,240-point non-uniform k-mesh for the field's response in a reduced basis): 8.4 min on 32 vCPUs (AMD EPYC).", "Our DFT code, PBEsol DFPT permittivity and Born charges with their ground state (8 atoms, 800 k-points, 10,800-point non-uniform k-mesh for the field's response in a reduced basis): 23 min on 32 vCPUs (AMD EPYC).", "Together these used 17 vCPU-hours."]}}